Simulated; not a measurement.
{"formula": "V2AtBr5", "space_group": "C2", "property": "band gap", "method": {"name": "HSE06, without phonons or spin–orbit coupling", "program": "dft", "known_error": "In our tests on 44 magnetic insulators of 3d metals, HSE06 missed the measured gap, mostly an edge of absorption, by 0.7 eV on average, and was usually too wide."}, "notes": ["Whether the gap is direct is judged in the zone of the magnetic cell, which is twice as large as the crystal's primitive cell and folds its bands.", "HSE06 can hold up moments and open a false gap in a compound that is really a metal, as many with one d electron or a mixed valence are.", "HSE06 with spin–orbit coupling isn't set up here for magnets.", "Spin–orbit coupling, which is left out, may change this gap.", "The remaining notes are on the crystal's structure and ground state.", "Nearly all the compounds of At from which the hull is built are copies of like elements' compounds, so a missing competing phase is likelier than usual.", "Spin–orbit coupling, left out unless a result names it, is strong in At. In our r²SCAN tests it raised four astatides' formation energies by 0.2 eV per At atom, lowered KAtF₄'s by as much, and narrowed the astatides' gaps by up to 0.9 eV.", "The ground state's two gaps alone don't show whether spin–orbit coupling has inverted the bands.", "r²SCAN+U+rVV10 can choose the wrong magnetic order, or give one to a crystal that really has none.", "With a U, an order of the d orbitals can distort a crystal far more than it really does."], "values": {"band_gap_eV": 1.93, "gap_type": "indirect", "least_direct_gap_eV": 1.98, "band_gap_with_spin_orbit_eV": null, "sizes_of_the_largest_moments_within_atomic_spheres_μB": {"V": 1.81}}, "structure": {"cell": {"a": 11.356, "b": 6.805, "c": 6.29, "beta": 90.11}, "sites": [["V", "4c", 0.0003, 0, 0.7469], ["At", "2a", 0, 0.6566, 0], ["Br", "2b", 0, 0.2998, 0.5], ["Br", "4c", 0.153, 0.1431, 0.9915], ["Br", "4c", 0.1558, 0.8581, 0.4922]], "relaxed_in": "r²SCAN+U+rVV10 (U = 1 eV on V)", "starting_structure": "a guess, made by putting other elements into another crystal's structure, with its cell estimated from like compounds, by learned potentials and a fit to DFT's volumes"}, "ground_state": {"method": "r²SCAN+U+rVV10", "program": "dft", "energy_above_hull_meV_per_atom": 85, "band_gap_eV": 1.01, "band_gap_with_spin_orbit_eV": 0.73, "magnetic_order": "antiferromagnetic"}, "notes_on_the_results": {"notes": ["The remaining notes are on the crystal's structure and ground state.", "The crystal's relaxation began in space group Amm2 with 8 atoms in the primitive cell, and didn't keep that symmetry."]}, "run_times": {"this_property": ["HSE06 single point with band energies (16 atoms, 18 k-points, bands at 9 k-points, spin-polarised): 6.6 min on 16 vCPUs (Intel Xeon)."]}}